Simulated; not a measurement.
{"formula": "Ge", "space_group": "Fd-3m", "property": "point defect", "of": {"defect": "interstitial Na"}, "method": {"name": "r²SCAN supercell at one k-point, searched from several starting structures in PBEsol, corrected for its size, and set against HSE06's band edges, with the energies of the states that are stable or nearly so from a larger supercell of 128 atoms", "program": "VASP 6.6.1, with our DFT code for the band edges and the permittivity, and pydefect 0.10.1 for the correction", "known_error": "This sort of defect wasn't checked systematically, but donors' levels deeper than 0.1 eV were 0.4 eV from measured ones on average, and anion vacancies' 0.6 eV; formation energies were 0.5 eV off for Schottky and Frenkel pairs, nearly all in halides, and a like calculation of neutral oxygen vacancies was 0.8 eV off; those tests had no larger supercell. This method failed a later check on impurities in Ge, which was that check's only host with a gap under 1 eV. It missed 7 of 21 measured levels, and we allowed at most a fifth. With each missed one put at a band edge, it was off by 24% of the gap on average, and a guess of mid-gap by 23%. That leaves out 9 more, which it hadn't settled or hadn't been run for."}, "caution": "Some of these results are doubtful; see the notes after them.", "values": {"host_band_gap_eV": 0.77, "stable_charges": [1, 0], "transition_levels": [{"charges": "+1/0", "above_valence_band_eV": 0.76, "below_conduction_band_eV": 0.0, "kind": "shallow donor"}], "formation_energy_with_fermi_level_at_valence_band_top_eV": {"+1": 1.1, "0": 1.86}, "formation_energy_with_fermi_level_in_mid_gap_eV": 1.48, "growth_for_these_energies": {"favours_the_defect": "most", "chemical_potentials_from_elements_at_0_K_eV": {"Na": -0.42}, "in_equilibrium_with": ["elemental Ge", "solid NaGe from the Materials Project"]}}, "structure": {"origin_choice": 2, "cell": {"a": 5.673}, "sites": [["Ge", "8a", 0.125, 0.125, 0.125]], "relaxed_in": "r²SCAN", "starting_structure": "a measured one from the Crystallography Open Database"}, "ground_state": {"method": "r²SCAN", "program": "our DFT code", "energy_above_hull_meV_per_atom": 0, "magnetic_order": "none"}, "notes_on_the_results": {"notes": ["Charges from +1 to −1 were calculated, in a supercell of 54 atoms whose images lie 12.0 Å apart. There, at one mean-value k-point, away from Γ, VASP relaxed six defect structures with PBEsol, and then, with r²SCAN, the best at each charge that the defect held. A relaxation stops, often at its first step in the second functional, once it is predicted to gain under 4 meV more in the first or 8 meV in the second, and that gain is counted. One that runs out of steps may have up to 50 meV left. The size correction (after Kumagai and Oba) uses a static permittivity of 17.5. Across a direct gap of only 0.37 eV that permittivity may be too large, and so the correction too small.", "Aligned by the mean electrostatic potential, HSE06's valence-band top lies 0.12 eV below r²SCAN's, and its conduction-band bottom 0.24 eV above r²SCAN's, whose gap is 0.41 eV with the supercell's settings. Unless it is said below, a deep level stays put while those edges move, so its depth changes by that edge's shift.", "With r²SCAN, VASP also relaxed the states that are stable or nearly so in a larger supercell, of 128 atoms whose images lie 16.0 Å apart, and corrected them likewise. That changed their energies by −0.02 eV at +1. The results include those changes, while the structures and any other state's energy are the first cell's. Counting from the valence-band top, the first cell alone gave (+1/0) shallow, under 0.01 eV from the conduction-band bottom by a hydrogen-like model.", "The level (+1/0) is shallow: no deeper state of its electron was found by a search that began in PBEsol, and a hydrogen-like model with a calculated band mass of 0.048 free-electron masses binds it by under 0.01 eV.", "At a charge of +1, it has 10 Ge at 2.59 to 2.89 Å.", "These energies put the crystal 1 meV per atom above its competing phases of other formulas, which is within the functional's error, so it is taken as level with them, which narrows the chemical potentials' range or fixes them. From its element at 0 K, whatever else that would form, it costs 0.42 eV less.", "With the Fermi level at the valence-band top, the formation energy is 4.80 eV at a charge of −1. By these runs that charge is never stable, and in a larger cell the defect may not keep it.", "Only its likeliest places were calculated, so a lower one may have been missed. With so narrow a gap in r²SCAN the bands are far from parabolic, so the band mass is rough, and so is a shallow level's depth. Only the nearest neighbours are listed, so longer bonds may be left out.", "The functionals r²SCAN, HSE06 and DD-RSH-CAM agree that this defect can turn positive (a donor level), and that it is stable at a charge of +1 and 0. A level counts here however deep it is, and needn't dope the crystal. The one level that can be compared is (+1/0): r²SCAN, HSE06 and DD-RSH-CAM make it shallow by the same hydrogen-like model, and differ by 1% of the gap. These results aren't independent: each hybrid starts from r²SCAN's structures and spins and tries no other charge, and r²SCAN takes HSE06's band edges.", "Across a series of dopants between the atoms in this crystal, r²SCAN, HSE06 and DD-RSH-CAM mostly agree on the trend of the levels that all three give as values. Among 8 dopants, 22 pairs of those levels have the same charges and lie at least 5% of the gap apart in some functional, and all three put 20 of these pairs in the same order. That leaves out any level that one of them doesn't settle, on which they may agree less. On whether a dopant can turn positive, negative, both or neither anywhere in the gap, they agree for 12 of the 14 whose stable charges all three give.", "The remaining notes are on the crystal's structure and ground state.", "In r²SCAN, a gap as narrow as this crystal's is often half the real one, or less."]}, "run_times": {"this_property": ["Our DFT code, r²SCAN single point (2 atoms, 6×6×6 k-mesh): 4 s on 4 vCPUs (Intel Xeon).", "Our DFT code, HSE06 single point with band energies (2 atoms, 7×7×7 k-mesh, bands at 3 k-points): 10 s on 16 vCPUs (AMD EPYC).", "Our DFT code, r²SCAN single point with band energies (2 atoms, 7×7×7 k-mesh, bands at 4 k-points): 5 s on 4 vCPUs (Intel Xeon).", "Our DFT code, r²SCAN DFPT Γ-point phonons, permittivity and Born charges with their ground state (2 atoms, 9×9×9 k-mesh, further k-points of its own for the field's response): 20 s on 4 vCPUs (Intel Xeon).", "pydefect, finite-size charge corrections, 7 runs: 2 to 3 s each on 4 vCPUs (AMD EPYC), summing to 15 s.", "Its runs, timed or not, include those on the perfect crystal, and any on an element, but not those behind its hull of competing phases."]}}